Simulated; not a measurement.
{"step": "AlHCl* → AlH* + Cl*", "face": "NiAl(100)", "about": "Part of a network of reactions for the thermal atomic layer deposition of NiAl on itself. The slab was cut from the crystal at rev-vdW-DF2's lattice (a = 2.881 Å), and is 8.6 Å thick, with its lowest 57% of atoms held and Al outermost. In rev-vdW-DF2 its surface energy is 26% above that of the lowest face that was tried, (110), at chemical potentials midway between those of the film's equilibria with its two neighbouring solids. In rev-vdW-DF2's tests of this slab with Cl, CO and an adatom, a finer k-mesh than the energies' moved an energy of adsorption by up to 0.02 eV (1.4%), a wider cell (where the site was the same) by 0.007 eV (0.4%), and more held layers by 0.03 eV (1.9%), where the percentages are of those energies' mean size.", "method": "Plane-wave PAW DFT in our DFT code. rev-vdW-DF2 made the structures and vibrations, from starts that learned potentials proposed, and r²SCAN+rVV10, optB88-vdW and RPBE are single points on those structures. optB88-vdW is close kin to rev-vdW-DF2, so their agreement shows little, and RPBE has no dispersion, so it binds large fragments too weakly. A star marks what is adsorbed. Each fragment is alone in its cell on a clean face, where a film that grows is crowded and rough. Energies are electronic, with no zero-point energy unless they say so. The slab is Al48Ni36, with its lowest 48 atoms held, in a cell of 1.00 nm² by 25 Å, with a dipole correction. Its k-mesh is 2×2 shifted for structures and 3×3 shifted for energies, which are extrapolated from a Gaussian smearing of 0.2 eV. Each energy had a search for lower electronic states. rev-vdW-DF2's also tested for a magnet, and the other methods have spin only where it found one. Wavenumbers are with the slab held still, so by the reduced mass the stretch of a bond to one of its atoms is too low, by up to about half where that atom is much the lighter. Reactants and products are each at their lowest found, and apart, from runs that aren't among those timed here. Atoms count as bonded within 1.22 times the sum of their covalent radii plus 0.1 Å, and hollows of different stacking aren't told apart.", "search": "The learned potential PET-MAD began 18 scans and 40 guesses with the bonds half made, and refined the lowest, which it also tried at 24 other places. Another learned potential climbed from 32 copies of the lowest tops. DFT tried 4 of the lowest paths, and a lower one may exist. Moves between sites and conformers are taken to be faster than the step. One calculator jumped between all these structures, which is the likely cause of any warning on its trajectory's energy.", "known_errors": ["Against 15 barriers of small molecules on Ru, Rh, Ir and NiAl, derived from measurements (three are those of functionals that match molecular beams, one of them RPBE), the mean absolute error was 0.41 eV (46% of the mean size) in rev-vdW-DF2, 0.50 (55%) in r²SCAN+rVV10, 0.35 (39%) in optB88-vdW and 0.16 (18%) in RPBE. On average rev-vdW-DF2 put the 7 from the gas 0.56 eV (77%) too low, the 5 splittings on the surface 0.29 eV (31%) too low and the 3 recombinations 0.28 eV (22%) too high. In rev-vdW-DF2, 29 differences between them of over 0.2 eV (0.87 on average) were 58% off, and 86% had the right sign. So rev-vdW-DF2 missed our pass mark (0.2 eV and 25%, with differences under 50% off and 85% right in sign). RPBE met it. Trends between faces are barely tested. No measured case had a halogen, a precursor or a large ligand, or was on Mo or a silicide.", "In all 26 whole reactions that were checked against tabulated enthalpies (of metal halides, carbonyls and RuO₄), all four methods put the way from the gaseous precursor to the film too far uphill, by a mean 1.6 to 1.9 eV a molecule (47% to 57% of the mean size). Their spread doesn't show this error, and how it's shared among the steps is unknown.", "A random 162 steps were searched again on PET-MAD alone, about three times as hard and from another seed. In rev-vdW-DF2 its top was over 0.1 eV lower (about 14% of a typical barrier) in 24, and that much higher in 11. Only 10 of the lower ones were converged saddles that lead to the products, and those were at most 0.5 eV lower.", "As a test of the program alone, VASP made r²SCAN+rVV10 single points on the same structures for 1099 steps of smaller fragments without spin. Its barriers differed from our DFT code's by a mean 0.004 eV (0.6% of their mean size), and by at most 0.03."], "outcome": "The top is a saddle that was converged on DFT's forces, with a negative curvature along its mode. DFT relaxations from its two sides gave the structures before and after it. Those could stop at 0.05 eV/Å, so either may be a shelf and no true minimum.", "top_above_the_reactants_eV": {"rev-vdW-DF2": 0.23, "r²SCAN+rVV10": 0.35, "optB88-vdW": 0.24, "RPBE": 0.51, "range": "0.28 eV, 84% of their mean size (0.12 eV without RPBE)"}, "reaction_energy_eV": {"rev-vdW-DF2": -0.33, "r²SCAN+rVV10": -0.3, "optB88-vdW": -0.36, "RPBE": -0.24, "range": "0.12 eV, 39% of their mean size (0.06 eV without RPBE)", "signs": "agree"}, "rates": {"about": "By transition-state theory, at kT/h over the highest in free energy of the top and the two sides, with no tunnelling, diffusion or count of equivalent paths. Where two fragments meet, a constant is per site, and is to be multiplied by both coverages. The adsorbate's atoms vibrate harmonically on a rigid slab, with imaginary modes and those under 50 cm⁻¹ raised to that, which understates the entropy of what is loosely bound.", "°C": [200, 300, 400], "forward": {"rev-vdW-DF2_zero_point_change_to_the_top_eV": -0.01, "rev-vdW-DF2_prefactor_over_the_top_at_300_°C_per_s": "7.5e+11", "log10_rate_constant_per_s": {"rev-vdW-DF2": [9.5, 9.9, 10.2], "r²SCAN+rVV10": [8.2, 8.9, 9.3], "optB88-vdW": [9.4, 9.9, 10.2], "RPBE": [6.5, 7.5, 8.1], "range": [3.0, 2.4, 2.1], "range_without_RPBE": [1.3, 1.0, 0.9]}}, "backward": {"rev-vdW-DF2_zero_point_change_to_the_top_eV": 0.01, "rev-vdW-DF2_prefactor_over_the_top_at_300_°C_per_s": "1.7e+12", "log10_rate_constant_per_s": {"rev-vdW-DF2": [6.1, 7.1, 7.9], "r²SCAN+rVV10": [5.1, 6.4, 7.2], "optB88-vdW": [5.7, 6.9, 7.6], "RPBE": [4.0, 5.5, 6.4], "range": [2.1, 1.6, 1.5], "range_without_RPBE": [1.0, 0.7, 0.7]}}}, "in_rev-vdW-DF2": {"apart": {"AlHCl*": "Al to 4 Al; H to 1 Al", "AlH*": "Al to 4 Al", "Cl*": "Cl to 2 Al"}, "along_the_path": {"before": {"eV_against_the_top_on_the_structures_mesh": -0.02, "parting_Al1–Cl2_Å": 2.8, "bonded": "Al to 4 Al; Cl to 1 Al; H to 1 Al"}, "top": {"eV_against_the_top_on_the_structures_mesh": 0.0, "parting_Al1–Cl2_Å": 3.05, "bonded": "Al to 4 Al; Cl to 1 Al; H to 1 Al"}, "after": {"eV_against_the_top_on_the_structures_mesh": -0.35, "parting_Al1–Cl2_Å": 4.58, "bonded": "Al to 4 Al; Cl to 1 Al; H to 1 Al"}}, "at_the_top": {"bonds_to_the_slab_Å": {"Al1–Al(s)": [2.66, 2.68, 2.73, 2.92], "Cl2–Al(s)": [2.27], "H3–Al(s)": [1.69]}, "own_bonds_Å": {"Al1–H3": 1.82}, "bader_charge_e": -1.22, "bader_charges_e": {"Al1": 0.47, "Cl2": -0.85, "H3": -0.84}, "work_function_eV": {"clean": 4.22, "with_it": 4.43}, "largest_move_of_a_slab_atom_Å": 0.16, "wavenumbers_cm-1": "47i 85 175 191 199 248 520 1036 1398", "structure_Å": "Al1 0.00 0.00 1.84; Cl2 -2.90 -0.91 2.11; H3 1.77 0.39 1.63; Al(s) -0.60 2.00 0.16; Al(s) 1.94 0.42 -0.04; Al(s) -2.23 -0.40 0.00; Al(s) 0.22 -2.03 0.13"}}, "run_times": ["a search for a fragment's poses with the learned potential PET-MAD (87 atoms): 133 s on 16 vCPUs (AMD EPYC).", "a search for a step's saddles with the learned potential PET-MAD (87 atoms): 556 s on 16 vCPUs (Intel Xeon).", "rev-vdW-DF2 search for a saddle and its ends in our DFT code, with the learned potential PET-MAD choosing the steps, 2 runs (87 atoms): 368 to 928 s each on 16 vCPUs (AMD EPYC, Intel Xeon).", "rev-vdW-DF2 relaxation of a slab in our DFT code (84 atoms): 53 s on 16 vCPUs (Intel Xeon).", "rev-vdW-DF2 single point on a slab in our DFT code, with a search for lower electronic states, 3 runs (84 to 87 atoms): 25 to 516 s each on 16 vCPUs (AMD EPYC, Intel Xeon).", "r²SCAN+rVV10 single point on a slab in our DFT code, with a search for lower electronic states, 2 runs (84 to 87 atoms): 121 to 214 s each on 16 vCPUs (AMD EPYC, Intel Xeon).", "optB88-vdW single point on a slab in our DFT code, with a search for lower electronic states, 2 runs (84 to 87 atoms): 37 to 64 s each on 16 vCPUs (AMD EPYC, Intel Xeon).", "RPBE single point on a slab in our DFT code, with a search for lower electronic states, 2 runs (84 to 87 atoms): 58 to 126 s each on 16 vCPUs (Intel Xeon).", "searches for saddles and their ends with a learned potential, and not DFT (87 atoms): 15 s on one shared H100.", "rev-vdW-DF2 force constants of an adsorbate by finite differences in our DFT code (87 atoms): 202 s on 16 vCPUs (AMD EPYC)."]}